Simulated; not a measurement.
{"formula": "AgInS2", "space_group": "I-42d", "property": "relaxed structure and ground state", "method": {"name": "optB86b-vdW", "program": "VASP 6.6.1", "in_general": "The crystal is relaxed with density functional theory in VASP, a plane-wave PAW code, using optB86b-vdW, a nonlocal van der Waals functional, with spin. DFT starts from a learned potential's guess (PET-MAD or PET-OMat) where that lies near the starting structure, and from the starting structure too where the guess goes far. A few collinear magnetic orders are tried wherever a moment survives, and the relaxation keeps the starting symmetry unless such an order lowers it. All this is at 0 K, for perfectly ordered crystals, without zero-point energy, spin–orbit coupling or a Hubbard U. VASP gives the energies, forces and stresses, and our own optimiser moves the atoms and the cell, with the stress corrected for the finite cutoff."}, "values": {"volume_Å3_per_atom": 24.55, "density_g_per_cm3": 4.85, "formation_energy_eV_per_atom": -0.428, "band_gap_eV": 0.29, "least_direct_gap_eV": 0.29, "magnetic_order": "none"}, "structure": {"cell": {"a": 5.885, "c": 11.342}, "sites": [["Ag", "4a", 0, 0, 0], ["In", "4b", 0, 0, 0.5], ["S", "8d", 0.2574, 0.25, 0.125]], "relaxed_in": "optB86b-vdW", "starting_structure": "a measured one from the Crystallography Open Database", "before_relaxation": {"space_group": "I-42d", "cell": {"a": 5.876, "c": 11.198}, "sites": [["Ag", "4a", 0, 0, 0], ["In", "4b", 0, 0, 0.5], ["S", "8d", 0.2639, 0.25, 0.125]]}}, "measured": ["Measured at an unlisted temperature: a = 5.876 Å and c = 11.198 Å (Vaipolin et al., Crystal Research and Technology, 1988; COD 1509402). The relaxed volume is 1.6% larger. In the measured cell, the relaxed fractional coordinates put every atom within 0.04 Å of its measured place."], "notes_on_the_results": {"notes": ["Relaxed AgInS₂: space group I-42d, 8 atoms in the primitive cell, 24.55 Å³ per atom, 4.85 g/cm³", "Neighbours: Ag has 4 S at 2.54 Å [AgS₄ tetrahedron]. In has 4 S at 2.49 Å [InS₄ tetrahedron]. S has 2 In at 2.49 Å and 2 Ag at 2.54 Å.", "Formation energy: −0.428 eV per atom, from fcc Ag (space group Fm-3m), tetragonal In (space group I4/mmm) and orthorhombic S₈ (space group Fddd).", "Magnetism: no moments survive from a start with parallel spins.", "Band gap (optB86b-vdW): 0.29 eV, direct, at Γ."]}, "run_times": {"this_calculation": ["VASP, optB86b-vdW single point, 3 runs (8 atoms): from 31 s (3×3×3 k-mesh, spin-polarised, light settings) to 2.0 min (5×5×5 k-mesh) on 16 vCPUs, summing to 4.0 min.", "The learned potential PET-OMat, finite-difference Hessian to precondition DFT's relaxation (8 atoms): 9 s on 4 vCPUs (AMD EPYC).", "VASP, optB86b-vdW relaxation (8 atoms, 75 k-points, 3 steps): 2.0 min on 16 vCPUs (Intel Xeon).", "VASP, optB86b-vdW single point with band energies (8 atoms, 5×5×5 k-mesh, bands at 76 k-points): 3.2 min on 16 vCPUs (AMD EPYC).", "Together these used 2.5 vCPU-hours."]}}